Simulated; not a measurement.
{"formula": "MnAl", "space_group": "Pmma", "property": "orbital make-up of the electronic states", "method": {"name": "r²SCAN, with Löwdin's projections of the states", "program": "our DFT code", "known_error": "In our tests on 61 crystals, our DFT code and VASP agreed within 0.05 eV on a centre and 1 point on a share nine times in ten, but another choice of orbitals often changes a share by 10 to 60% of itself, and typically moves a centre by 0.1 eV, or by 0.3 for an early metal's d and 0.7 for a metal's p."}, "notes": ["Our DFT code projects the states on free atoms' orbitals, made orthogonal by Löwdin's method, and our own script averages over energy, so counts and shares are approximate.", "A shell's centre is the mean energy of the middle 80% of its filled states, over all its element's atoms, and its marks are the means around their 10% and 90% points. Its count includes its share of the bonds, so a formally empty shell has one too.", "Energies are from the Fermi level, and states are counted down to −12 eV, or −17 for Al 3p. A shell may have gaps between its marks, so its centre is a mean and needn't be a level. Weight in a distant band can pull a mark far out, and the centre too.", "Densities of states are of both spins, and are converged to about 5%, except beside narrow peaks and in dips. Those at the Fermi level are averaged over about 0.1 eV, so beside a steep edge they take in its tail.", "The rest of the states lies in shells that aren't named, such as most elements' outer s, or in no orbital, as between the atoms. Most metals' empty p shells aren't projected on, so their neighbours' counts and shares take in part of that weight.", "The remaining notes are on the crystal's structure and ground state.", "r²SCAN can give a metal moments that are too large, or that the real one lacks, and can choose the wrong order.", "r²SCAN's large moments on Mn made several metals' volumes over 5% too large in our tests."], "caution": "The crystal's structure or ground state is in some doubt; see the notes after the results.", "values": {"filled_shells": {"Mn 3d": {"electrons_per_atom": 5.8, "centre_eV": -2.48, "lower_mark_eV": -4.3, "upper_mark_eV": -0.8}, "Al 3p": {"electrons_per_atom": 2.5, "centre_eV": -3.73, "lower_mark_eV": -7.5, "upper_mark_eV": -0.9}}, "states_at_the_fermi_level_per_eV_per_atom": 0.4, "mean_states_per_eV_per_atom_in_ranges_from_the_fermi_level": {"−1.5 to 0 eV": 0.63, "−0.3 to 0 eV": 0.44, "0 to 0.3 eV": 0.49, "0 to 1.5 eV": 0.5}, "shares_at_the_fermi_level_percent": {"Mn 3d": 67, "Al 3p": 22, "the rest": 11}, "states_at_the_fermi_level_per_eV_per_atom_of_its_element": {"Mn 3d": 0.53, "Al 3p": 0.18}}, "structure": {"cell": {"a": 13.201, "b": 2.786, "c": 4.554}, "sites": [["Mn", "2e", 0.25, 0, 0.0574], ["Mn", "4i", 0.0821, 0, 0.6861], ["Al", "2f", 0.25, 0.5, 0.5624], ["Al", "4j", 0.0836, 0.5, 0.1872]], "relaxed_in": "r²SCAN", "starting_structure": "a calculated one from the Alexandria database"}, "ground_state": {"method": "r²SCAN", "program": "our DFT code", "energy_above_hull_meV_per_atom": 11, "magnetic_order": "antiferromagnetic"}, "notes_on_the_results": {"notes": ["Within 1.5 eV of the Fermi level the density of states, per eV and atom and averaged over about 0.1 eV, is highest (0.89) at −0.80 eV. Within 1.5 eV of the Fermi level it is lowest (0.30) at +0.75 eV.", "The remaining notes are on the crystal's structure and ground state.", "The crystal lies 11 meV per atom above another structure of this formula, one from the Materials Project in space group P4/mmm."]}, "run_times": {"this_property": ["Our DFT code, r²SCAN single point with density of states (24 atoms, 156 k-points, 920-point k-mesh for the density of states, spin-polarised): 68 s on 16 vCPUs (AMD EPYC)."]}}